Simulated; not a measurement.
{"material": "Pt(001) on Al₂SiO₅(001) (andalusite structure)", "family": "metal films on oxides and halides", "design": {"metal": "Pt(001)", "substrate": "Al2SiO5(001)"}, "interface": "Pt(001) on Al₂SiO₅(001) (andalusite structure)", "metal_structure": "fcc", "model": "A clean film on a clean face, at 0 K. It is strained to a common cell with at least six of its atoms to a layer, and never to a smaller one or a multiple of that, even where the two lattices match, so it usually meets the face at many different sites. The work of adhesion is the work to part them, or twice the metal's surface energy if that is less. The contact angle follows from it by the Young–Dupré equation.", "method": "r²SCAN+rVV10 with PAW at 450 eV, in the DFT code. The learned potential PET-MAD searched for the face's reconstruction and the film's placing, and DFT relaxed the lowest that it found, with the ceramic's lower half held and the film's outer layers rigid. There is no dipole correction. Each material's crystal and surface energy, and an insulator's band edges, were calculated once beforehand, and aren't among this design's timed runs.", "check_against_measurements": {"summary": "The work of adhesion was compared with published wetting, mostly read at second hand (Harding 1970, Ogino 1973, Li 1992, Gladkikh 2015, and others). Nearly all is of liquid drops, whose works were divided by 0.78, the median ratio of the liquids' measured tensions to the calculated surface energies. On 46 pairs, changes were 0.73 J/m² off, against 0.84 for predicting none, but changes of substrate alone were no better than predicting none, and Fe, Co and Ni on silica came out about 1 J/m² too low. So the least change is supported only for a change of metal. A single contact angle, fitted to all pairs, does better, at 0.60. Pairs that reacted in the laboratory were left out, though some are allowed here, such as Ti on MgO. The angle was not scored, and the height and the barrier are unchecked. Three pairs that were found later, on Y₂O₃ and BaTiO₃, were missed by 0.4 to 0.6 J/m², and leave those figures nearly as they are. Only 16 of the listed crystals were compared, so the rest are unchecked, as are films of Sb, Bi and compounds.", "properties": {"work of adhesion": {"bar": "missed, with an error in a change of 0.73 J/m² where at most 0.45 was allowed, and 73% of signs right where 80% were needed", "least_change_taken_as_resolved": "0.8 J/m²"}}, "failed": {"a work of adhesion's change between two substrates": "an error in a change of 0.68 J/m², against a bar of 0.45 and 0.60 for predicting no change"}}, "work_of_adhesion_J_per_m2": 1.03, "work_to_part_J_per_m2": 1.03, "work_to_part_before_sides_relax_J_per_m2": 1.48, "work_to_part_by_PET_MAD_J_per_m2": 0.6, "given_back_as_sides_relax_J_per_m2": {"film": 0.09, "ceramic": 0.36}, "contact_angle_degrees": 126, "metal_surface_energy_J_per_m2": 2.5, "ceramic_surface_energy_mean_of_both_faces_J_per_m2": 1.87, "first_layer_above_highest_ceramic_atom_angstrom": 1.95, "first_layer_to_nearest_ceramic_atom": {"Pt–Al": {"least_angstrom": 2.5, "mean_angstrom": 3.44, "film_atoms": 8, "film_atoms_near_the_least": 2, "near_means_within_angstrom": 0.35}, "Pt–O": {"least_angstrom": 2.14, "mean_angstrom": 2.94, "film_atoms": 8, "film_atoms_near_the_least": 2, "near_means_within_angstrom": 0.35}, "Pt–Si": {"least_angstrom": 3.34, "mean_angstrom": 3.99, "film_atoms": 8, "film_atoms_near_the_least": 4, "near_means_within_angstrom": 0.35}}, "in_the_top_angstrom_of_a_cell_of_the_bare_face": "2 O and 1 Al", "area_angstrom2": 61.2, "film_principal_strains": [0.0035, -0.0106], "angle_as_laid_between_film_shortest_in_plane_bond_and_face_shortest_repeat_degrees": 45.4, "k_mesh": [3, 3, 1], "electron_barrier_with_HSE06_edges_eV": 4.15, "ceramic_HSE06_gap_on_its_mesh_eV": 6.85, "barrier_range_over_the_middle_atoms_eV": 0.45, "barrier_definition": "The bulk's HSE06 conduction edge, lined up on the electrostatic potential at the slab's middle atoms, less the slab's r²SCAN+rVV10 Fermi level. The range is the span of those atoms' line-ups. That span is between single sites of a thin, relaxed slab, and isn't the mean's error. In 173 test designs the innermost atoms alone moved the mean by at most about 0.25 eV.", "bulk_HSE06_and_r2SCAN_edges_seconds_on_16_CPUs": 148, "crystals": ["Al₂SiO₅ is indexed in Pnnm, with a = 7.768 Å, b = 7.879 Å, c = 5.551 Å, as DFT relaxed it. It started from the Crystallography Open Database's entry 2101671, which PET-MAD relaxed first."], "structure_relaxed_by_PET_MAD": {"cell_angstrom": [[7.768, 0.0, 0.0], [0.0, 7.879, 0.0], [0.0, 0.0, 29.923]], "elements": ["Al", "O", "O", "Al", "Al", "Si", "Si", "O", "O", "O", "O", "O", "O", "O", "O", "Al", "Al", "O", "O", "Al", "Al", "Si", "Si", "O", "O", "O", "O", "O", "O", "O", "O", "Al", "Al", "O", "O", "Al", "Al", "Si", "Si", "O", "O", "O", "O", "O", "O", "O", "O", "Al", "Al", "O", "O", "Al", "Al", "Si", "Si", "O", "O", "O", "O", "O", "O", "O", "O", "Al", "Pt", "Pt", "Pt", "Pt", "Pt", "Pt", "Pt", "Pt", "Pt", "Pt", "Pt", "Pt", "Pt", "Pt", "Pt", "Pt", "Pt", "Pt", "Pt", "Pt", "Pt", "Pt", "Pt", "Pt", "Pt", "Pt", "Pt", "Pt", "Pt", "Pt", "Pt", "Pt"], "positions_angstrom": [[3.882, 3.94, 5.781], [5.34, 4.949, 5.5], [2.424, 2.93, 5.5], [4.742, 1.068, 7.112], [3.022, 6.811, 7.112], [5.856, 5.852, 6.768], [1.908, 2.027, 6.769], [4.606, 2.804, 6.947], [3.159, 5.075, 6.948], [4.769, 7.152, 6.786], [2.995, 0.728, 6.786], [7.257, 6.596, 6.926], [0.507, 1.283, 6.926], [2.207, 2.88, 8.186], [5.558, 5.0, 8.186], [3.883, 3.939, 8.313], [7.766, 7.879, 8.181], [5.929, 0.99, 8.385], [1.835, 6.888, 8.385], [1.029, 2.822, 9.602], [6.737, 5.057, 9.601], [1.882, 5.896, 9.686], [5.884, 1.982, 9.685], [0.576, 1.08, 9.642], [7.191, 6.799, 9.642], [0.799, 4.712, 9.605], [6.967, 3.167, 9.603], [3.291, 5.039, 9.689], [4.476, 2.84, 9.689], [1.781, 6.835, 10.994], [5.987, 1.044, 10.994], [0.0, 0.0, 11.006], [3.884, 3.94, 11.097], [5.665, 4.984, 11.109], [2.103, 2.895, 11.109], [4.907, 1.104, 12.477], [2.861, 6.772, 12.479], [5.794, 5.918, 12.43], [1.976, 1.96, 12.429], [4.475, 2.863, 12.448], [3.29, 5.012, 12.448], [4.689, 7.094, 12.486], [3.08, 0.783, 12.482], [7.185, 6.794, 12.437], [0.585, 1.085, 12.438], [2.0, 2.92, 13.749], [5.773, 4.957, 13.75], [3.88, 3.936, 13.871], [7.771, -0.002, 13.86], [6.074, 1.067, 13.902], [1.695, 6.814, 13.905], [0.877, 2.853, 15.114], [6.884, 5.027, 15.124], [2.045, 5.91, 15.254], [5.724, 1.967, 15.251], [0.631, 1.115, 15.26], [7.134, 6.765, 15.259], [0.904, 4.672, 15.336], [6.86, 3.208, 15.342], [3.439, 5.185, 15.116], [4.328, 2.688, 15.119], [1.776, 6.873, 16.546], [6.002, 0.999, 16.541], [7.75, 0.008, 16.535], [10.65, 2.969, 18.475], [8.726, 1.012, 18.605], [10.708, 6.836, 18.343], [8.71, 4.873, 18.581], [6.833, 2.965, 18.584], [12.597, 1.003, 18.345], [6.819, 6.826, 18.601], [12.667, 4.873, 18.474], [12.619, 2.933, 20.46], [10.791, 0.973, 20.373], [12.528, 6.859, 20.374], [10.697, 4.902, 20.458], [8.785, 2.937, 20.514], [6.761, 0.943, 20.493], [8.786, 6.89, 20.493], [6.765, 4.897, 20.514], [10.69, 2.93, 22.46], [8.748, 0.961, 22.46], [10.69, 6.87, 22.46], [8.748, 4.9, 22.46], [6.806, 2.93, 22.46], [12.632, 0.961, 22.46], [6.806, 6.87, 22.46], [12.632, 4.9, 22.46], [12.632, 2.93, 24.423], [10.69, 0.961, 24.423], [12.632, 6.87, 24.423], [10.69, 4.9, 24.423], [8.748, 2.93, 24.423], [6.806, 0.961, 24.423], [8.748, 6.87, 24.423], [6.806, 4.9, 24.423]]}, "structure_relaxed_by_DFT": {"cell_angstrom": [[7.768, 0.0, 0.0], [0.0, 7.879, 0.0], [0.0, 0.0, 29.923]], "elements": ["Al", "O", "O", "Al", "Al", "Si", "Si", "O", "O", "O", "O", "O", "O", "O", "O", "Al", "Al", "O", "O", "Al", "Al", "Si", "Si", "O", "O", "O", "O", "O", "O", "O", "O", "Al", "Al", "O", "O", "Al", "Al", "Si", "Si", "O", "O", "O", "O", "O", "O", "O", "O", "Al", "Al", "O", "O", "Al", "Al", "Si", "Si", "O", "O", "O", "O", "O", "O", "O", "O", "Al", "Pt", "Pt", "Pt", "Pt", "Pt", "Pt", "Pt", "Pt", "Pt", "Pt", "Pt", "Pt", "Pt", "Pt", "Pt", "Pt", "Pt", "Pt", "Pt", "Pt", "Pt", "Pt", "Pt", "Pt", "Pt", "Pt", "Pt", "Pt", "Pt", "Pt", "Pt", "Pt"], "positions_angstrom": [[3.882, 3.94, 5.781], [5.34, 4.949, 5.5], [2.424, 2.93, 5.5], [4.742, 1.068, 7.112], [3.022, 6.811, 7.112], [5.856, 5.852, 6.768], [1.908, 2.027, 6.769], [4.606, 2.804, 6.947], [3.159, 5.075, 6.948], [4.769, 7.152, 6.786], [2.995, 0.728, 6.786], [7.257, 6.596, 6.926], [0.507, 1.283, 6.926], [2.207, 2.88, 8.186], [5.558, 5.0, 8.186], [3.883, 3.939, 8.313], [7.766, 7.879, 8.181], [5.929, 0.99, 8.385], [1.835, 6.888, 8.385], [1.029, 2.822, 9.602], [6.737, 5.057, 9.601], [1.882, 5.896, 9.686], [5.884, 1.982, 9.685], [0.576, 1.08, 9.642], [7.191, 6.799, 9.642], [0.799, 4.712, 9.605], [6.967, 3.167, 9.603], [3.291, 5.039, 9.689], [4.476, 2.84, 9.689], [1.781, 6.835, 10.994], [5.987, 1.044, 10.994], [0.0, 0.0, 11.006], [3.884, 3.94, 11.097], [5.665, 4.984, 11.109], [2.103, 2.895, 11.109], [4.904, 1.108, 12.473], [2.865, 6.77, 12.472], [5.792, 5.919, 12.426], [1.976, 1.959, 12.426], [4.472, 2.862, 12.447], [3.297, 5.016, 12.447], [4.687, 7.096, 12.488], [3.081, 0.781, 12.486], [7.184, 6.792, 12.436], [0.585, 1.086, 12.436], [2.004, 2.923, 13.746], [5.765, 4.952, 13.743], [3.885, 3.938, 13.866], [7.768, -0.001, 13.849], [6.07, 1.067, 13.897], [1.699, 6.81, 13.895], [0.878, 2.847, 15.098], [6.894, 5.027, 15.092], [2.051, 5.906, 15.238], [5.719, 1.97, 15.242], [0.632, 1.112, 15.239], [7.137, 6.762, 15.237], [0.908, 4.669, 15.335], [6.863, 3.206, 15.338], [3.448, 5.187, 15.116], [4.323, 2.689, 15.118], [1.766, 6.873, 16.529], [6.006, 1.003, 16.534], [7.772, -0.006, 16.516], [10.667, 2.95, 18.461], [8.702, 1.02, 18.598], [10.712, 6.856, 18.315], [8.732, 4.86, 18.55], [6.815, 2.978, 18.549], [12.593, 0.98, 18.317], [6.839, 6.815, 18.59], [12.64, 4.884, 18.463], [12.607, 2.929, 20.427], [10.761, 0.963, 20.359], [12.549, 6.873, 20.357], [10.704, 4.906, 20.428], [8.763, 2.938, 20.488], [6.744, 0.956, 20.451], [8.794, 6.878, 20.452], [6.778, 4.897, 20.485], [10.683, 2.932, 22.385], [8.741, 0.962, 22.385], [10.683, 6.872, 22.385], [8.741, 4.902, 22.385], [6.799, 2.932, 22.385], [12.625, 0.962, 22.385], [6.799, 6.872, 22.385], [12.625, 4.902, 22.385], [12.625, 2.932, 24.348], [10.683, 0.962, 24.348], [12.625, 6.872, 24.348], [10.683, 4.902, 24.348], [8.741, 2.932, 24.348], [6.799, 0.962, 24.348], [8.741, 6.872, 24.348], [6.799, 4.902, 24.348]]}, "run_times": ["search of a film's placings with PET-MAD (96 atoms): 76 s on 16 vCPUs (AMD EPYC).", "r²SCAN+rVV10 relaxation of a slab, 5 runs (32 to 96 atoms): 27 to 210 s each on 16 vCPUs (AMD EPYC, Intel Xeon).", "r²SCAN+rVV10 levels of a slab (96 atoms): 39 s on 16 vCPUs (AMD EPYC)."]}